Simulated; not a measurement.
{"formula": "PdAu2F6", "space_group": "P-1", "property": "one free layer's structure and bands, and the energy to peel it off the crystal", "method": {"name": "r²SCAN+rVV10, with HSE06 for the gap that is marked so", "program": "dft", "known_error": "In our tests its exfoliation energies lay within the wide scatter of measurements for three crystals and 35% under the one measurement for a fourth, the gaps of 11 monolayers were on average a fifth narrower than tunnelling spectra give on a substrate (which itself narrows them), and the ionisation energies of three dichalcogenides were within 0.15 eV of the usual values on a substrate, so that with the narrow gaps their affinities came out 0.4 to 0.6 eV too large, while wide-gap BN's ionisation energy was 1.5 eV too small. Those tests were all without HSE06."}, "notes": ["Energies are for each Å² that the layer has in the crystal.", "Here k is in the reciprocal vectors of the layer's cell.", "The layer's other figures leave out spin–orbit coupling.", "The shortest contact between the crystal's layers is F–F.", "The layer was relaxed with about 14 Å of vacuum between its images, keeping its symmetry, and wasn't tested for distortions or unstable vibrations.", "The space group and the ground state are the bulk crystal's, as are the sizes of the errors in the later notes, though their warnings about the method hold for the layer too."], "caution": "Some of these results are doubtful; see the notes after them.", "values": {"exfoliation_energy_meV_per_Å2": null, "exfoliation_energy_without_relaxing_the_layer_meV_per_Å2": 31.2, "layer_band_gap_eV": null, "layer_spacing_in_the_crystal_Å": 3.55, "shortest_contact_between_layers_Å": 2.68}, "structure": {"free_layer": {"layer_group_in_its_standard_setting": "p-1", "cell": {"a": 4.027, "b": 7.888, "gamma": 96.9}, "columns": ["element", "x", "y", "height_Å"], "atoms": [["Pd", 0.0, 0.0, 0.0], ["Au", 0.5639, 0.3553, -0.369], ["Au", 0.4361, 0.6447, 0.369], ["F", 0.9266, 0.4629, -1.414], ["F", 0.6704, 0.1114, -1.023], ["F", 0.8071, 0.7726, -0.691], ["F", 0.1929, 0.2274, 0.691], ["F", 0.3296, 0.8886, 1.023], ["F", 0.0734, 0.5371, 1.414]], "relaxed_in": "r²SCAN+rVV10"}, "bulk_crystal": {"cell": {"a": 4.407, "b": 4.638, "c": 6.352, "alpha": 75.46, "beta": 91.36, "gamma": 90.79}, "sites": [["Pd", "1a", 0, 0, 0], ["Au", "2i", 0.4215, 0.5895, 0.6621], ["F", "2i", 0.0682, 0.3106, 0.7228], ["F", "2i", 0.2401, 0.139, 0.379], ["F", "2i", 0.3252, 0.7474, 0.9416]], "relaxed_in": "r²SCAN+rVV10", "starting_structure": "a calculated one from the Alexandria database"}}, "ground_state": {"method": "r²SCAN+rVV10", "program": "dft", "energy_above_hull_meV_per_atom": 50, "magnetic_order": "none"}, "notes_on_the_results": {"notes": ["The state of the free layer is in doubt, since its cell was still changing at our limit on its steps. So the relaxed layer's figures are unreliable, and none is given as a value. Its structure is given as its runs left it.", "The layer's gap comes out indirect, with its valence top at Γ and its conduction bottom at a point near k = (0.1, −0.43), but by under 0.1 eV, too little for the method to settle.", "In HSE06, by the DFT code, at the same positions and without spin–orbit coupling, the layer's gap is 2.51 eV, direct or nearly so. The crystal's gap in HSE06 is 1.87 eV.", "In the DFT code's r²SCAN+rVV10, the layer's gap is 1.10 eV with spin–orbit coupling and 1.10 eV without.", "The remaining notes are on the crystal's structure and ground state.", "In r²SCAN+rVV10, a gap as narrow as this crystal's is often half the real one, or less."]}, "run_times": {"this_property": ["r²SCAN+rVV10 single point, 10 runs (9 atoms, 308 k-points): 9 to 14 s each on 16 vCPUs (AMD EPYC), summing to 1.8 min.", "r²SCAN+rVV10 single point, 3 runs (9 atoms, cell with vacuum): from 15 s (16 k-points) to 17 s (18 k-points) on 4 vCPUs (AMD EPYC), summing to 49 s.", "r²SCAN+rVV10 relaxation in a fixed cell, 12 runs (9 atoms, 28 k-points, cell with vacuum): from 10 s (5 steps) to 21 s (6 steps) on 16 vCPUs (AMD EPYC), summing to 2.8 min.", "r²SCAN+rVV10 single point with band energies, 6 runs (9 atoms, 18 k-points, cell with vacuum): from 10 s (bands at 30 k-points) to 15 s (bands at 76 k-points) on 16 vCPUs (AMD EPYC), summing to 75 s.", "HSE06 single point with band energies (9 atoms, 30 k-points, bands at 4 k-points): 26 s on 32 vCPUs (AMD EPYC).", "HSE06 single point with band energies (9 atoms, 120 k-points, bands at 4 k-points): 27 s on 16 vCPUs (AMD EPYC).", "r²SCAN+rVV10+SOC single point with band energies (9 atoms, 16 k-points, bands at 15 k-points, cell with vacuum): 15 s on 16 vCPUs (AMD EPYC).", "Together these used 2.0 vCPU-hours."]}}